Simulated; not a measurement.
{"formula": "ZrCoRhIn", "space_group": "F-43m", "property": "magnetic moments under pressure", "method": {"name": "r²SCAN, from cells of slightly less and more volume with the shape and atoms relaxed, at 0 K", "program": "dft", "known_error": "In our tests of r²SCAN on three strongly magnetic metals, the net moment's fall with pressure was within 12% of the measured one in two of them, but three times too small in YFe₂, and in 29 crystals whose d ln m/d ln V was 1 or more, another meta-GGA found no magnetic order in half, and typically differed by a factor of two in the rest."}, "notes": ["The remaining notes are on the crystal's structure and ground state.", "r²SCAN can give a metal moments that are too large, or that the real one lacks, and can choose the wrong order."], "values": {"log_moment_slope_with_log_volume": 1.06, "hydrostatic_bulk_modulus_GPa": 159}, "structure": {"cell": {"a": 6.399}, "sites": [["Zr", "4a", 0, 0, 0], ["Co", "4c", 0.25, 0.25, 0.25], ["Rh", "4d", 0.75, 0.75, 0.75], ["In", "4b", 0.5, 0.5, 0.5]], "relaxed_in": "r²SCAN", "starting_structure": "a calculated one from the Open Quantum Materials Database"}, "ground_state": {"method": "r²SCAN", "program": "dft", "energy_above_hull_meV_per_atom": 0, "magnetic_order": "antiferromagnetic"}, "notes_on_the_results": {"notes": ["With 2% less and more volume (steps of 0.02 in ln V), and the shape and atoms relaxed, in the same magnetic order, the pressure changes by +3.33 and −3.04 GPa, which is a bulk modulus of 159 GPa.", "The integral of the spin density's size, which is 0.52 μB per atom, changes by −2.14% when squeezed and by +2.09% when stretched, so d ln m/d ln V is 1.06."]}, "run_times": {"this_property": ["r²SCAN relaxation in a fixed cell, 5 runs (8 atoms, 640 k-points, spin-polarised, 1 step): 15 to 23 s each on 16 vCPUs, summing to 92 s."]}}